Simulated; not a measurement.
{"formula": "Li3BN2", "space_group": "P2_1/c", "property": "effective masses", "method": {"name": "r²SCAN without spin–orbit coupling or phonons, as the bare bands' conductivity masses, averaged over each edge's carriers at 300 K", "program": "The DFT code and BoltzTraP2 26.3.1", "known_error": "In our tests against HSE06 with spin–orbit coupling, r²SCAN's mean masses were 8% off for the electrons of 12 semiconductors and 13% off for the holes of nine, which were mostly too light."}, "notes": ["A carrier's mass is the harmonic mean over directions.", "The distance to the next band is the least at one k-point, among the states within 0.1 eV of the edge.", "Coordinates of k are in the reciprocal axes of the conventional cell.", "The remaining notes are on the crystal's structure and ground state.", "The gap in r²SCAN is typically 20 to 30% too narrow, by our tests."], "caution": "Some of these results are doubtful; see the notes after them.", "values": {"electron_mass_mₑ": 0.65, "electron_masses_by_direction_mₑ": {"at 4° from c": 0.53, "along b": 0.59, "at 4° from the normal to the bc plane": 0.96}, "electron_density_of_states_mass_mₑ": 0.81, "effective_density_of_conduction_states_at_300_K_per_cm3": 1.8e+19, "conduction_bottom_at": "Γ", "distance_to_the_next_conduction_band_eV": 0.24, "hole_mass_mₑ": 2.5, "hole_masses_by_direction_mₑ": {"at 3° from c": 1.6, "at 3° from the normal to the bc plane": 2.0, "along b": 9.8}, "hole_density_of_states_mass_mₑ": 3.3, "effective_density_of_valence_states_at_300_K_per_cm3": 1.5e+20, "valence_top_at": "zone-boundary point k = (0.5, 0, 0)", "distance_to_the_next_valence_band_eV": 0.0}, "structure": {"cell": {"a": 5.105, "b": 7.039, "c": 6.722, "beta": 112.85}, "sites": [["Li", "4e", 0.2428, 0.2078, 0.3136], ["Li", "4e", 0.2487, 0.5126, 0.1247], ["Li", "4e", 0.2503, 0.5167, 0.5012], ["B", "4e", 0.2851, 0.6803, 0.8239], ["N", "4e", 0.0652, 0.5618, 0.7813], ["N", "4e", 0.4938, 0.2032, 0.1338]], "relaxed_in": "r²SCAN", "starting_structure": "a calculated one from the Materials Project"}, "ground_state": {"method": "r²SCAN", "program": "dft", "energy_above_hull_meV_per_atom": 0, "magnetic_order": "none"}, "notes_on_the_results": {"notes": ["HSE06 puts the conduction bottom near k = (0.28, 0, 0), so the electrons' masses may differ from these."]}, "run_times": {"this_property": ["r²SCAN single point with band energies, 5 runs (24 atoms, 48 k-points): from 10 s (bands at 78 k-points) to 11 s (bands at 320 k-points) on 16 vCPUs (AMD EPYC), summing to 52 s.", "BoltzTraP2, band interpolation and Boltzmann transport (24 atoms, 6 bands, 590 irreducible k-points): 9 s on 4 vCPUs (AMD EPYC).", "Together these used 14 vCPU-minutes."]}}